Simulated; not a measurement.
{"formula": "Zr2Rh5AlB2", "space_group": "P4/mbm", "property": "relaxed structure and formation energy", "method": {"name": "r²SCAN", "program": "dft", "known_error": "On alloys and other crystals with few anions or none in our tests, it missed measured formation enthalpies by 0.05 eV per atom and volumes by 1.5% on average. Its competing phases and elements may have used any of our builds. Put on one zero, their energies agreed within 0.13 meV per atom in nine of ten, but about one magnetic run in fifty ended in another state."}, "notes": ["A learned potential took the relaxation's first steps, and DFT finished it. No distortion of lower symmetry was looked for, except any that an order of spins or orbitals brings, so the crystal may be unstable against one.", "The hull is built from a list of measured and predicted phases of these elements, in the same method. Most of those were relaxed by a learned potential and then loosely by DFT, which in a few left the potential's cell as it was.", "In our tests the cohesive energies of 22 transition metals missed by 0.4 eV per atom on average, and a compound carries its elements' errors in proportion.", "The states at the Fermi level are averaged over about 0.1 eV.", "A label such as Rh1 counts that element's sites, in the structure's order.", "Our list of phases has no other structure of this formula, so none was compared."], "values": {"formation_energy_eV_per_atom": -0.927, "energy_above_hull_meV_per_atom": 48, "cohesive_energy_eV_per_atom": 6.38, "band_gap_eV": 0.0, "states_at_fermi_level_per_eV_per_atom": 0.36, "unenhanced_sommerfeld_coefficient_mJ_per_K2_per_mol_of_atoms": 0.85, "density_g_per_cm3": 9.22, "volume_Å3_per_atom": 13.43, "magnetic_order": "none", "dimensions_of_bonding": 3, "is_polar": false, "nearest_neighbours_Å": {"Rh–B": 2.22, "Zr–B": 2.62, "Rh–Al": 2.63}, "neighbours": {"Zr": "3 B (1 at 2.62 and 2 at 2.79 Å), 10 Rh (2 at 2.78, 4 at 2.85 and 4 at 2.93 Å) and 2 Zr at 3.16 Å", "Rh1": "4 B at 2.25 Å, 4 Rh at 2.68 Å and 4 Zr at 2.78 Å", "Rh2": "2 B at 2.22 Å (91° apart), 2 Al at 2.63 Å, 4 Rh (1 at 2.68, 1 at 2.77 and 2 at 2.97 Å) and 4 Zr (2 at 2.85 and 2 at 2.93 Å)", "Al": "8 Rh at 2.63 Å [cube]", "B": "6 Rh (4 at 2.22 and 2 at 2.25 Å) and 3 Zr (1 at 2.62 and 2 at 2.79 Å)"}, "shortest_distances_of_other_pairs_Å": {"Al–Al": 3.16, "Zr–Al": 3.4}, "lowest_mixture_of_other_formulas": [{"formula": "Zr2Rh6B", "space_group": "Fm-3m", "share_of_atoms": 0.6, "formation_energy_eV_per_atom": -0.882, "structure_is_by_analogy": true}, {"formula": "RhAl", "space_group": "Pm-3m", "share_of_atoms": 0.2, "formation_energy_eV_per_atom": -1.167, "structure_is_from": "the Materials Project"}, {"formula": "ZrB2", "space_group": "P6/mmm", "share_of_atoms": 0.2, "formation_energy_eV_per_atom": -1.063, "structure_is_from": "the Materials Project"}], "energy_above_that_mixture_meV_per_atom": 48}, "structure": {"cell": {"a": 9.213, "c": 3.164}, "sites": [["Zr", "4g", 0.1757, 0.6757, 0], ["Rh", "2c", 0, 0.5, 0.5], ["Rh", "8j", 0.0701, 0.2172, 0.5], ["Al", "2a", 0, 0, 0], ["B", "4g", 0.3771, 0.8771, 0]], "relaxed_in": "r²SCAN", "before_relaxation": {"source": "a calculated one from the Alexandria database", "space_group": "P4/mbm", "cell": {"a": 9.289, "c": 3.18}, "sites": [["Zr", "4g", 0.1756, 0.6756, 0], ["Rh", "2c", 0, 0.5, 0.5], ["Rh", "8j", 0.0702, 0.2166, 0.5], ["Al", "2a", 0, 0, 0], ["B", "4g", 0.3775, 0.8775, 0]]}}, "notes_on_the_results": {"notes": ["The formation energy is relative to ω-Zr (lower in r²SCAN than its usual form), fcc Rh, fcc Al and α-rhombohedral B.", "No lower state came from starting with parallel or opposed spins."]}, "run_times": {"relaxation_and_ground_state": ["The learned potential PET-MAD, first guess at the structure, which DFT may not use (20 atoms): 17 s on 4 vCPUs (AMD EPYC).", "r²SCAN single point, 6 runs (20 atoms): from 9 s (144 k-points, light settings) to 45 s (112 k-points, spin-polarised, light settings) on 4 vCPUs, summing to 2.6 min.", "r²SCAN single point, 6 runs: from 8 s (20 atoms, 112 k-points, spin-polarised, light settings) to 40 s (40 atoms, 72 k-points, spin-polarised, light settings) on 16 vCPUs (Intel Xeon), summing to 2.1 min.", "r²SCAN relaxation (20 atoms, 144 k-points, 5 steps): 10 s on 16 vCPUs (Intel Xeon).", "r²SCAN single point with band energies (20 atoms, 162 k-points, bands at 114 k-points): 22 s on 16 vCPUs (Intel Xeon).", "Together these used 54 vCPU-minutes."]}}